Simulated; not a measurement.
{"formula": "AgAlP2S6", "space_group": "Fdd2", "property": "point defect", "of": {"defect": "As on S's site", "site": ["S", "16b", 0.0054, 0.2762, 0.8421]}, "method": {"name": "r²SCAN supercell at one k-point, searched from several starting structures in PBEsol, corrected for its size, and set against HSE06's band edges", "program": "VASP 6.6.1, with our DFT code for the band edges and the permittivity, and pydefect 0.10.1 for the correction", "known_error": "Twenty-four acceptors' levels were 0.26 eV from measured ones on average, and mostly too deep, and localised holes were up to 0.8 eV too deep; formation energies were 0.5 eV off for Schottky and Frenkel pairs, nearly all in halides, and a like calculation of neutral oxygen vacancies was 0.8 eV off."}, "notes": ["The remaining notes are on the crystal's structure and ground state.", "r²SCAN puts Cu's and Ag's filled d levels too high, so such a compound's gap is typically 0.6 to 1.1 eV too narrow, and can close."], "caution": "Some of these results are doubtful; see the notes after them.", "values": {"host_band_gap_eV": 3.16, "stable_charges": [1, 0, -1], "transition_levels": [{"charges": "+1/0", "above_valence_band_eV": null, "below_conduction_band_eV": null}, {"charges": "0/-1", "above_valence_band_eV": 1.56, "below_conduction_band_eV": 1.6, "kind": "hole localised at the defect"}], "formation_energy_with_fermi_level_at_valence_band_top_eV": {"+1": 0.73, "0": 1.39, "-1": 2.95}, "formation_energy_with_fermi_level_in_mid_gap_eV": 1.37, "growth_for_these_energies": {"favours_the_defect": "most", "chemical_potentials_from_elements_at_0_K_eV": {"As": 0.0, "S": -0.41}, "in_equilibrium_with": ["elemental As", "solid AlPS₄ from the Materials Project", "solid AgP₁₀ (structure by analogy)", "solid AgAlS₂ from the Materials Project"]}, "unpaired_electrons": {"+1": 0, "0": 1, "-1": 0}, "capture_of_a_carrier": {"charge_before": 0, "captures": "electron", "zero_phonon_line_eV": 1.6, "relaxation_energy_eV": 0.41, "mean_phonon_energy_meV": 39, "huang_rhys_factor": null, "classical_barrier_to_nonradiative_capture_eV": 0.86, "emission_peak_if_radiative_eV": 1.19, "emission_width_at_300_K_eV": 0.37}}, "structure": {"cell": {"a": 7.941, "b": 10.835, "c": 20.786}, "sites": [["Ag", "8a", 0, 0, 0], ["Al", "8a", 0, 0, 0.3304], ["P", "16b", 0.1132, 0.4408, 0.671], ["S", "16b", 0.0054, 0.2762, 0.8421], ["S", "16b", 0.0205, 0.2442, 0.5043], ["S", "16b", 0.0297, 0.265, 0.6643]], "relaxed_in": "r²SCAN", "starting_structure": "a guess, made by putting other elements into another crystal's structure, and relaxing or resizing it with learned potentials"}, "ground_state": {"method": "r²SCAN", "program": "our DFT code", "energy_above_hull_meV_per_atom": 0, "magnetic_order": "none"}, "notes_on_the_results": {"notes": ["Charges from +1 to −1 were calculated, in a supercell of 60 atoms whose images lie 10.8 Å apart. There, at one mean-value k-point, away from Γ, VASP relaxed eleven defect structures with PBEsol, and then, with r²SCAN, the best at each charge that the defect held. A relaxation stops, often at its first step in the second functional, once it is predicted to gain under 4 meV more in the first or 8 meV in the second, and that gain is counted. One that runs out of steps may have up to 50 meV left. The size correction (after Kumagai and Oba) uses a static permittivity of 7.4 to 12.9 by axis. Of three sites it is on the one that is lowest at a charge of −1, by 0.04 and 0.20 eV in PBEsol. Its other charges were started only there, and on another site its levels may differ.", "Aligned by the mean electrostatic potential, HSE06's valence-band top lies 0.50 eV below r²SCAN's, and its conduction-band bottom 0.20 eV above r²SCAN's, whose gap is 2.46 eV with the supercell's settings. Unless it is said below, a deep level stays put while those edges move, so its depth changes by that edge's shift.", "The level (+1/0) isn't settled, since if the localised hole comes out too deep, it comes out too near the valence band. The crossing (+1/−1) doesn't depend on that, and lies 1.11 eV above the valence-band top. At the level (0/−1) the hole is localised on and around one As (one with 1 Ag, 1 Al and 1 P neighbours). Its energy is taken from the orbital that it empties, in the distorted cell with that orbital filled, since r²SCAN would spread it out, and moves with the valence-band top from r²SCAN to HSE06.", "At a charge of −1, it has 1 P at 2.19 Å, 1 Al at 2.51 Å and 1 Ag at 2.59 Å, where S had 1 P at 2.02 Å and 1 Al at 2.44 Å, and lies 0.3 Å off the site. At a charge of +1, it has 1 P at 2.30 Å, 1 Al at 2.57 Å and 1 Ag at 2.59 Å, where S had 1 P at 2.02 Å and 1 Al at 2.44 Å, and lies 0.4 Å off the site. At a charge of 0 the defect has the localised hole. 38% of its orbital is on one As, with 29% on one Ag and 9% on one S nearby. The As's bond to P, of 2.19 Å, lengthens by 0.07 Å, its bond to Al, of 2.51 Å, lengthens by 0.04 Å, and its bond to Ag, of 2.59 Å, lengthens by 0.08 Å.", "At a charge of 0 the defect can capture an electron from the conduction-band bottom, which frees 1.60 eV. The atoms then move, by 5.5 amu^½ Å in mass-weighted distance, and give 0.41 eV to phonons, so the emission peaks at 1.19 eV. Of that relaxation, 0.15 eV is the correction for the cell's size, mostly for the ions' polarisation beyond it. The motion and its forces are only those within the cell. By the forces that set off that motion, the phonons' mean energy is 39 meV, and so the Huang–Rhys factor is 11. That makes the band 0.30 eV wide at half its height in the cold, and 0.37 eV at 300 K. The two states' parabolas cross 0.86 eV up, which is the classical barrier to capture without light. Any error in HSE06's gap passes into these energies. Stiff modes rule the phonons' mean energy, and far softer ones the atoms' motion, so that Huang–Rhys factor can't be trusted. The electron is taken from its band's edge, though by this method it first traps itself in this crystal, by perhaps 0.22 eV, which would lower the zero-phonon line by as much. In our tests in GaN, this method's emission peaks were 0.15 to 0.9 eV too low.", "By this method a hole also traps itself in the perfect crystal, by perhaps 0.26 eV, so no more than the rest of its depth binds it to the defect.", "These numbers aren't settled, and are only for information. Counted from the valence-band top, the runs put the level (+1/0) at 0.66 eV.", "With the Fermi level less than 0.21 eV below the conduction-band bottom its energy is below zero, so it would form until it had pushed the Fermi level back.", "Only the nearest neighbours are listed, so longer bonds may be left out. HSE06 often makes so wide a gap too narrow, by a few tenths of an eV or, in the widest, by over 2 eV, so levels may lie further from one edge or both than is given, and one just inside the true gap may be missed. The edges' error also passes into the formation energies of charged states, and of those with a shallow or localised carrier.", "The remaining notes are on the crystal's structure and ground state.", "Only estimates put some other structures of this formula higher, so one may still be lower. They rest on stored DFT results in our DFT code's r²SCAN+rVV10, shifted by a fit to the scale of our DFT code's r²SCAN. Only the shift depends on structures that a learned potential relaxed."]}, "run_times": {"this_property": ["Our DFT code, r²SCAN single point (20 atoms, 32 k-points): 20 s on 4 vCPUs (Intel Xeon).", "Our DFT code, HSE06 single point with band energies (20 atoms, 32 k-points, bands at 1 k-point): 3.0 min on 16 vCPUs (Intel Xeon).", "Our DFT code, r²SCAN single point with band energies (20 atoms, 63 k-points, bands at 4 k-points): 21 s on 4 vCPUs (Intel Xeon).", "Our DFT code, r²SCAN DFPT Γ-point phonons, permittivity and Born charges with their ground state (20 atoms, 32 k-points, further k-points of its own for the field's response): 69 s on 16 vCPUs (Intel Xeon).", "pydefect, finite-size charge corrections, 29 runs: 2 to 4 s each on 4 vCPUs (AMD EPYC), summing to 78 s.", "Its runs, timed or not, include those on the perfect crystal, and any on an element, but not those behind its hull of competing phases."]}}